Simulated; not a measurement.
{"material": "amorphous Nb₄₇Ti₃₈Si₁₅ oxide", "family": "optical oxide films and glasses", "design": {"base": "Nb", "second": "Ti", "second_percent": 38, "third": "Si", "third_percent": 15, "fourth": null, "fourth_percent": 0}, "nominal_atomic_percent": {"Nb": 14.53, "O": 69.09, "Si": 4.64, "Ti": 11.75}, "method": "One cell of this glass, which learned potentials quenched from the melt and DFT then relaxed. One cell's values scatter about the glass's. Springs kept the hot anions from pairing. So fast a quench leaves more disorder than a real glass has, and the composition may really crystallise or unmix. VASP then calculated the cells in r²SCAN+rVV10 at one k-point, without spin. A cell counts as relaxed if no force is over 0.15 eV/Å. A learned potential proposes how the ions follow a strain or a field, and directions in which it slides are pinned. That can leave one cell's modulus a fifth too high. The moduli are Voigt's averages, an upper bound. Neighbours are counted within 1.32 times the cation's usual distance to its three nearest anions, and their means are over the cations. The mean bond length averages each kind of bond's median. The formation energy is from the elements' crystals and molecules, whose runs had their own cutoff and k-meshes, with no correction. The electrons' responses are plain r²SCAN's. The spectrum is of independent electrons on a finer mesh, with the empty bands raised by HSE06's shift. Tauc's line is fitted where α is 30,000 to 200,000 per cm, and no gap is given where it ends well below the cells' lowest transitions. The index is at 633 nm, from ε∞ in a finite field, with that spectrum's dispersion.", "check_against_measurements": {"summary": "Against measurements on dense films and bulk glasses of oxides and oxynitrides, this method's mean error, and its root-mean-square error in a change, were: density 1% low and 5% (45 cases); Young's modulus 18% low and 21% (29 cases); index 1% high and 3% (34 cases); dielectric constant κ 3% low and 37% (76 cases); Tauc gap 13% low and 23% (31 cases, and 1 with no value). Over amorphous materials of all sorts, they were 1% high and 2% for 50 bond lengths, and 1% high and 13% for 53 coordination numbers. No formation energy or thermal conductivity was compared.", "properties": {"density": {"bar": "met", "least_change_taken_as_resolved": "12%"}, "Young's modulus": {"bar": "missed, with an error in a change of 21% (23% among films), against a bar of 11% and 64% for predicting no change", "least_change_taken_as_resolved": "26%"}, "refractive index": {"bar": "missed, with an error in a change of 4.1% among films, against a bar of 3.5% and 19% for predicting no change", "least_change_taken_as_resolved": "7%"}, "dielectric constant κ": {"bar": "missed, with an error in a change of 37% (45% among films), against a bar of 15% and 90% for predicting no change", "least_change_taken_as_resolved": "57%"}, "Tauc gap": {"bar": "missed, with an error in a change of 23%, against a bar of 9% and 39% for predicting no change", "least_change_taken_as_resolved": "26%"}, "mean bond length": {"bar": "missed, with an error in a change of 2.7% among films, against a bar of 2% and 22% for predicting no change", "least_change_taken_as_resolved": "4%"}, "mean coordination number": {"bar": "missed, with an error in a change of 13% (15% among films), against a bar of 10% and 69% for predicting no change", "least_change_taken_as_resolved": "17%"}}}, "atoms_in_the_cell": {"Nb": 14, "O": 67, "Si": 5, "Ti": 11}, "density_g_per_cm3": 3.738, "youngs_modulus_gpa": 85.638, "mean_coordination": 5.333, "mean_bond_length_angstrom": 1.911, "formation_energy_ev_per_atom": -2.991, "static_dielectric_constant": 18.936, "refractive_index": 2.107, "tauc_gap_ev": 4.059, "bulk_modulus_gpa": 61.707, "shear_modulus_gpa": 33.751, "electronic_dielectric_constant": 4.217, "hse06_gap_between_levels_at_gamma_ev": 4.208, "failures": [], "structure_from_the_learned_potential": {"cubic_cell_side_angstrom": 11.038, "positions_angstrom": {"Nb": [[1.965, 3.968, 4.068], [4.247, 3.457, 9.673], [2.839, 10.844, 9.825], [3.538, 0.21, 6.08], [5.356, 6.259, 7.532], [10.23, 9.581, 1.949], [0.207, 1.418, 5.149], [9.763, 4.336, 3.447], [1.395, 8.093, 10.765], [8.082, 2.426, 5.919], [6.427, 6.894, 2.316], [1.67, 1.432, 1.744], [4.667, 9.061, 8.075], [10.97, 0.8, 10.128]], "O": [[1.23, 5.361, 8.474], [0.969, 3.247, 5.463], [9.819, 6.142, 4.156], [7.263, 6.118, 8.398], [2.909, 0.532, 0.745], [1.05, 7.347, 6.641], [8.022, 7.836, 2.417], [1.038, 10.176, 10.412], [6.536, 5.102, 6.435], [8.662, 4.26, 5.284], [4.356, 0.967, 4.477], [4.948, 7.955, 2.587], [10.175, 11.012, 4.555], [7.986, 9.52, 4.873], [7.228, 0.682, 9.754], [2.375, 3.723, 10.063], [6.048, 7.997, 6.807], [2.597, 3.135, 1.961], [6.303, 6.459, 0.499], [0.26, 1.942, 0.565], [3.96, 3.632, 4.271], [5.732, 5.049, 2.776], [2.999, 8.855, 9.968], [4.008, 1.561, 9.588], [7.212, 1.584, 7.315], [2.088, 5.462, 5.098], [4.208, 9.565, 6.033], [6.246, 3.07, 4.878], [4.781, 4.163, 0.245], [1.479, 1.108, 9.122], [3.021, 10.335, 7.943], [6.208, 10.227, 7.64], [9.827, 1.839, 6.352], [10.906, 4.552, 10.69], [9.055, 4.604, 1.71], [6.998, 6.45, 4.211], [2.62, 8.014, 4.316], [10.76, 8.245, 0.736], [4.864, 10.39, 9.598], [8.447, 7.393, 6.138], [0.516, 4.515, 2.955], [7.625, 8.775, 10.275], [1.867, 6.233, 10.838], [1.63, 0.495, 5.979], [6.086, 2.81, 9.167], [7.765, 1.042, 4.624], [1.542, 1.715, 3.638], [0.584, 10.777, 2.094], [8.635, 10.603, 2.49], [9.575, 1.274, 9.015], [10.219, 8.612, 3.514], [4.492, 6.069, 5.597], [8.77, 9.635, 7.922], [3.177, 5.573, 2.547], [0.38, 7.731, 9.154], [5.42, 7.528, 9.149], [9.654, 10.533, 10.928], [8.772, 6.126, 10.587], [9.955, 2.535, 3.794], [9.989, 6.02, 7.629], [2.254, 8.271, 1.483], [8.533, 3.461, 10.489], [4.395, 4.798, 8.358], [3.633, 7.404, 7.464], [8.47, 3.7, 7.739], [5.212, 2.459, 2.444], [4.534, 1.341, 7.125]], "Si": [[8.615, 10.825, 4.086], [1.305, 4.941, 10.037], [0.401, 6.665, 7.945], [5.028, 2.355, 4.039], [9.345, 4.723, 0.08]], "Ti": [[7.622, 9.006, 6.653], [7.989, 2.501, 9.075], [4.298, 4.035, 1.987], [8.364, 10.268, 9.614], [2.648, 7.056, 5.824], [8.455, 5.436, 6.988], [7.233, 7.022, 10.082], [8.773, 7.557, 4.221], [3.164, 7.397, 2.701], [5.675, 0.877, 8.642], [5.762, 5.077, 4.752]]}}, "structure_relaxed_by_dft": {"cubic_cell_side_angstrom": 11.053, "positions_angstrom": {"Nb": [[1.958, 3.969, 4.041], [4.241, 3.459, 9.674], [2.833, 10.866, 9.823], [3.558, 0.192, 6.084], [5.362, 6.263, 7.537], [10.253, 9.614, 1.95], [0.227, 1.43, 5.154], [9.763, 4.346, 3.453], [1.391, 8.107, 10.78], [8.09, 2.442, 5.937], [6.438, 6.896, 2.331], [1.671, 1.446, 1.724], [4.677, 9.062, 8.105], [10.979, 0.801, 10.13]], "O": [[1.22, 5.356, 8.492], [0.929, 3.281, 5.449], [9.849, 6.158, 4.155], [7.251, 6.119, 8.411], [2.911, 0.549, 0.726], [1.055, 7.335, 6.648], [8.036, 7.834, 2.433], [1.042, 10.203, 10.436], [6.549, 5.096, 6.443], [8.677, 4.27, 5.298], [4.345, 0.982, 4.485], [4.958, 7.952, 2.607], [10.196, 11.049, 4.557], [8.018, 9.531, 4.898], [7.248, 0.681, 9.772], [2.376, 3.726, 10.089], [6.067, 7.994, 6.82], [2.603, 3.148, 1.97], [6.31, 6.451, 0.507], [0.263, 1.955, 0.547], [3.971, 3.649, 4.273], [5.757, 5.049, 2.788], [3.002, 8.873, 9.973], [3.99, 1.562, 9.577], [7.221, 1.595, 7.341], [2.113, 5.458, 5.087], [4.266, 9.577, 6.046], [6.256, 3.073, 4.872], [4.785, 4.172, 0.229], [1.464, 1.106, 9.109], [3.033, 10.334, 7.944], [6.249, 10.216, 7.699], [9.83, 1.853, 6.339], [10.918, 4.566, 10.723], [9.063, 4.634, 1.712], [7.021, 6.446, 4.218], [2.63, 8.024, 4.335], [10.781, 8.267, 0.742], [4.867, 10.407, 9.621], [8.46, 7.397, 6.149], [0.509, 4.527, 2.942], [7.596, 8.778, 10.326], [1.864, 6.248, 10.858], [1.644, 0.511, 5.987], [6.086, 2.798, 9.211], [7.782, 1.047, 4.646], [1.527, 1.743, 3.633], [0.594, 10.817, 2.092], [8.642, 10.619, 2.498], [9.588, 1.298, 9.024], [10.23, 8.649, 3.516], [4.506, 6.075, 5.603], [8.792, 9.626, 7.963], [3.192, 5.58, 2.544], [0.388, 7.744, 9.161], [5.413, 7.54, 9.17], [9.653, 10.552, 10.94], [8.784, 6.142, 10.592], [9.968, 2.553, 3.772], [9.996, 6.029, 7.646], [2.274, 8.284, 1.486], [8.541, 3.477, 10.5], [4.411, 4.802, 8.358], [3.643, 7.411, 7.474], [8.463, 3.707, 7.748], [5.208, 2.471, 2.431], [4.57, 1.306, 7.135]], "Si": [[8.631, 10.845, 4.099], [1.304, 4.946, 10.063], [0.399, 6.663, 7.959], [5.029, 2.363, 4.033], [9.356, 4.736, 0.086]], "Ti": [[7.646, 9.009, 6.684], [7.999, 2.495, 9.1], [4.308, 4.053, 1.974], [8.35, 10.254, 9.649], [2.656, 7.047, 5.83], [8.458, 5.438, 7.008], [7.237, 7.02, 10.11], [8.797, 7.566, 4.233], [3.173, 7.409, 2.712], [5.683, 0.876, 8.662], [5.776, 5.075, 4.76]]}}, "run_times": ["melt and quench on the learned potential PET-MAD-S 1.6 (with VASP's single points, to correct its pressure), 6 runs (97 to 104 atoms): 3,859 to 7,152 s each on 4 vCPUs (AMD EPYC, Intel Xeon).", "r²SCAN+rVV10 relaxation in VASP, 6 runs (97 to 104 atoms): 317 to 1,439 s each on 16 vCPUs (AMD EPYC, Intel Xeon).", "r²SCAN response to a field in VASP, 4 runs (97 to 104 atoms): 2,032 to 3,286 s each on 16 vCPUs (AMD EPYC, Intel Xeon).", "r²SCAN response to a field in VASP (again, by damped steps, as the Born charges had missed their sum rule) (100 atoms): 5,256 s on 16 vCPUs (AMD EPYC).", "r²SCAN+rVV10 force constants in VASP, 4 runs (97 to 104 atoms): 764 to 1,082 s each on 16 vCPUs (AMD EPYC, Intel Xeon).", "r²SCAN+rVV10 elastic constants in VASP, 5 runs (97 to 104 atoms): 953 to 1,919 s each on 16 vCPUs (AMD EPYC, Intel Xeon).", "HSE06 levels in VASP, 4 runs (97 to 104 atoms): 242 to 351 s each on 16 vCPUs (AMD EPYC).", "r²SCAN optical spectrum in VASP, 4 runs (97 to 104 atoms): 615 to 704 s each on 16 vCPUs (AMD EPYC, Intel Xeon).", "r²SCAN+rVV10 elastic constants in VASP, with no result: 2,168 s on 16 vCPUs (AMD EPYC)."]}